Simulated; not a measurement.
{"fragment": "Zr(MeCp)2(CH3)", "formula": "ZrC13H17", "abbreviations": {"MeCp": "methylcyclopentadienyl, C6H7"}, "face": "ZrSi₂(021)", "about": "Part of a network of reactions for the thermal atomic layer deposition of ZrSi2 on itself. The slab was cut from the crystal at rev-vdW-DF2's lattice (a = 3.698, b = 14.789, c = 3.674 Å), and is 8.9 Å thick, with its lowest 56% of atoms held and Si outermost. In rev-vdW-DF2 it had the lowest surface energy, by only 2.8%, of 36 endings of 9 low-index faces that aren't polar, each in its smallest cell, at chemical potentials midway between those of the film's equilibria with its two neighbouring solids. In rev-vdW-DF2's tests of this slab with Cl, CO and an adatom, a finer k-mesh than the energies' moved an energy of adsorption by up to 0.02 eV (1.3%), a wider cell (where the site was the same) by 0.03 eV (2.3%), and more held layers by 0.10 eV (7.1%), where the percentages are of those energies' mean size. By rev-vdW-DF2's static energies this ending would take up more Si even at the film's Si-poor limit, so a lone fragment here binds to a face that would probably be partly covered.", "method": "Plane-wave PAW DFT. rev-vdW-DF2 made the structures and vibrations, from starts that learned potentials proposed, and r²SCAN+rVV10, optB88-vdW and RPBE are single points on those structures. optB88-vdW is close kin to rev-vdW-DF2, so their agreement shows little, and RPBE has no dispersion, so it binds large fragments too weakly. A star marks what is adsorbed. Each fragment is alone in its cell on a clean face, where a film that grows is crowded and rough. Energies are electronic, with no zero-point energy unless they say so. The slab is Zr30Si60, with its lowest 50 atoms held, in a cell of 1.53 nm² by 27.5 Å, with a dipole correction. Its k-mesh is 2×2 shifted for structures and 2×2 shifted for energies, which are extrapolated from a Gaussian smearing of 0.2 eV. Each energy had a search for lower electronic states. rev-vdW-DF2's also tested for a magnet, and the other methods have spin only where it found one. Free molecules and solids were relaxed in rev-vdW-DF2 too, in cells and meshes of their own, and each method has one cutoff for them and the slab. Atoms count as bonded within 1.22 times the sum of their covalent radii plus 0.1 Å, and hollows of different stacking aren't told apart. Wavenumbers are with the slab held still, so by the reduced mass the stretch of a bond to one of its atoms is too low, by up to about half where that atom is much the lighter.", "search": "The learned potential PET-MAD relaxed 112 starts, which were made by docking it at random sites. It then tried 96 changes to the lowest. Another learned potential relaxed 144 more starts. DFT relaxed 4 of the proposed structures.", "known_errors": ["Against 9 binding energies of H, O and small molecules on Ru, Rh and Ir, derived from measurements, the mean absolute error was 0.33 eV (29% of the mean size) in rev-vdW-DF2, 0.49 (43%) in r²SCAN+rVV10, 0.33 (29%) in optB88-vdW and 0.29 (25%) in RPBE. In rev-vdW-DF2, all of them were too strong. RPBE's error is mostly that of NH₃ and two alkanes, which it binds too weakly or not at all. In rev-vdW-DF2, 7 differences between them of over 0.2 eV (0.61 on average) were 25% off, and 100% had the right sign. So rev-vdW-DF2 missed our pass mark (0.2 eV and 25%, with differences under 50% off and 85% right in sign). Trends between faces are barely tested. No measured case had a halogen, a precursor or a large ligand, or was on Mo or a compound.", "In all 26 whole reactions that were checked against tabulated enthalpies (of metal halides, carbonyls and RuO₄), all four methods put the way from the gaseous precursor to the film too far uphill, by a mean 1.6 to 1.9 eV a molecule (47% to 57% of the mean size). Their spread doesn't show this error, and how it's shared among the steps is unknown.", "A random 75 early fragments were searched again, about three times as hard and from another seed. In rev-vdW-DF2 that found a state over 0.1 eV lower (3% of a mean formation energy) in 6 of them, by at most 0.8 eV. The larger ones among them had had about 50 to 65 starts on PET-MAD, where later ones have 112."], "first_starts_that_became_something_else_on_PET-MAD": {"Zr(MeCp)2* + CH3*": 5, "Zr(cyclo[C(CH3)CHCCHCH])(MeCp)(CH3)* + H*": 3}, "formation_energy_eV": {"reaction": "Zr(solid) + 13 CH4(g) → Zr(MeCp)2(CH3)* + 17.5 H2(g)", "rev-vdW-DF2": 9.67, "r²SCAN+rVV10": 10.94, "optB88-vdW": 9.54, "RPBE": 13.5, "range": "3.96 eV, 36% of their mean size (1.40 eV without RPBE)", "signs": "agree"}, "in_rev-vdW-DF2": {"bonded": "Zr to 2 Si; C to 1 Si and 1 Zr", "bonds_to_the_slab_Å": {"Zr1–Si(s)": [2.93, 2.98], "C2–Si(s)": [1.96], "C2–Zr(s)": [2.81]}, "own_bonds_Å": {"Zr1–C2": 2.79, "Zr1–H3": 2.17, "Zr1–C10": 2.57, "C6–C10": 1.5, "Zr1–C11": 2.54, "C10–C11": 1.43, "Zr1–C13": 2.49, "C11–C13": 1.42, "Zr1–C15": 2.52, "C13–C15": 1.42, "Zr1–C17": 2.56, "C10–C17": 1.42, "C15–C17": 1.41, "Zr1–C23": 2.58, "C19–C23": 1.5, "Zr1–C24": 2.53, "C23–C24": 1.43, "Zr1–C26": 2.51, "C24–C26": 1.43, "Zr1–C28": 2.51, "C26–C28": 1.41, "Zr1–C30": 2.54, "C23–C30": 1.42, "C28–C30": 1.42}, "bader_charge_e": -0.0, "bader_charges_e": {"Zr1": 1.7, "C2": -0.77, "C6": 0.04, "C10": -0.12, "C11": -0.12, "C13": -0.17, "C15": -0.18, "C17": -0.15, "C19": 0.03, "C23": -0.12, "C24": -0.2, "C26": -0.15, "C28": -0.15, "C30": -0.14}, "work_function_eV": {"clean": 4.93, "with_it": 3.52}, "d_band_centre_of_the_bonded_atoms_when_clean_eV": 1.31, "largest_move_of_a_slab_atom_Å": 0.21, "wavenumbers_cm-1": "48 52 58 74 82 89 99 107 140 152 171 182 187 205 256 261 266 298 313 319 326 330 339 348 459 587 593 594 600 625 628 695 740 775 778 796 808 834 836 837 879 882 895 918 933 962 967 1012 1012 1017 1024 1037 1042 1044 1072 1212 1216 1227 1244 1270 1330 1343 1345 1365 1368 1374 1386 1394 1399 1418 1429 1434 1450 1452 1477 1479 2569 2838 2911 2927 2937 2982 2986 3005 3021 3065 3109 3119 3129 3131 3139 3143 3151", "poses_and_their_eV_above_it_on_the_structures_mesh": [["Zr to 2 Si; C to 1 Si and 1 Zr", 0.0], ["Zr to 1 Si and 1 Zr; C to 1 Si and 1 Zr; H to 1 Zr (×2)", 0.1], ["Zr to 2 Si and 1 Zr; C to 1 Si", 0.15], ["Zr to 1 Si", 0.18]], "structure_Å": "Zr1 0.00 0.00 2.17; C2 1.62 2.03 1.14; H3 1.29 1.75 2.19; H4 1.28 3.08 1.09; H5 2.73 1.98 1.25; C6 2.44 0.76 4.79; H7 2.63 1.71 4.26; H8 1.77 0.97 5.63; H9 3.40 0.43 5.22; C10 1.90 -0.30 3.88; C11 0.90 -1.27 4.18; H12 0.33 -1.32 5.10; C13 0.79 -2.18 3.09; H14 0.14 -3.04 3.01; C15 1.78 -1.79 2.14; H16 2.04 -2.34 1.24; C17 2.44 -0.64 2.61; H18 3.25 -0.13 2.09; C19 -0.56 3.42 3.36; H20 -0.49 3.87 2.36; H21 0.43 3.47 3.84; H22 -1.24 4.06 3.95; C23 -1.10 2.03 3.31; C24 -2.02 1.52 2.34; H25 -2.40 2.08 1.50; C26 -2.44 0.22 2.75; H27 -3.17 -0.41 2.24; C28 -1.77 -0.09 3.95; H29 -1.88 -1.01 4.52; C30 -0.94 1.02 4.29; H31 -0.33 1.11 5.18; Si(s) 0.97 1.06 -0.44; Si(s) -1.40 -1.66 0.20; Zr(s) 2.88 3.16 -1.10"}, "run_times": ["a search for a fragment's poses with the learned potential PET-MAD (121 atoms): 1,077 s on 16 vCPUs (AMD EPYC).", "relaxations with a learned potential, and not DFT (121 atoms): 41 s on one shared H100.", "rev-vdW-DF2 relaxation of a slab, 5 runs (90 to 121 atoms): 52 to 627 s each on 16 vCPUs (AMD EPYC, Intel Xeon).", "rev-vdW-DF2 single point on a slab, with a search for lower electronic states, 4 runs (90 to 121 atoms): 38 to 494 s each on 16 vCPUs (AMD EPYC, Intel Xeon).", "r²SCAN+rVV10 single point on a slab, with a search for lower electronic states, 2 runs (90 to 121 atoms): 129 to 621 s each on 16 vCPUs (AMD EPYC, Intel Xeon).", "optB88-vdW single point on a slab, with a search for lower electronic states, 2 runs (90 to 121 atoms): 42 to 57 s each on 16 vCPUs (AMD EPYC, Intel Xeon).", "RPBE single point on a slab, with a search for lower electronic states, 2 runs (90 to 121 atoms): 25 to 39 s each on 16 vCPUs (AMD EPYC).", "rev-vdW-DF2 force constants of an adsorbate by finite differences in the DFT code, 6 runs (121 atoms): 509 to 1,370 s each on 16 vCPUs (AMD EPYC, Intel Xeon)."]}